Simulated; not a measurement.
{"formula": "CuSCN", "space_group": "R3m", "property": "second-order optical susceptibility", "method": {"name": "r²SCAN perturbation theory to third order, for the electrons at low frequency with the ions held", "program": "The DFT code, with our own scripts for the figures over directions", "known_error": "In our tests on 17 crystals with gaps over 1.5 eV in r²SCAN, a main entry was typically 15% from the one measured with infrared light and at worst 3 times it, in NaNO₂, and small entries were far rougher."}, "notes": ["The response has local fields but no excitons, and keeps r²SCAN's own gap, which is about 2.4 eV on its k-mesh, though a mesh can miss the band edges.", "d is half of χ⁽²⁾, in Voigt's notation with x along a and z along c. Symmetry, and Kleinman's at low frequency, gives the entries that aren't listed, and all change sign in the inverted crystal.", "A powder's d is Kurtz and Perry's root mean square over orientations, which ignores phase matching. The largest d is a size, without its sign.", "The remaining notes are on the crystal's structure and ground state.", "r²SCAN puts Cu's and Ag's filled d levels too high, so such a compound's gap is typically 0.6 to 1.1 eV too narrow, and can close."], "structure": {"cell": {"a": 3.788, "c": 16.378}, "sites": [["Cu", "3a", 0, 0, 0], ["C", "3a", 0, 0, 0.1861], ["N", "3a", 0, 0, 0.115], ["S", "3a", 0, 0, 0.2876]], "relaxed_in": "r²SCAN", "starting_structure": "a calculated one from the Materials Project"}, "values": {"powder_d_pm_per_V": 13.5, "largest_d_with_pump_and_harmonic_polarised_alike_pm_per_V": 31.0, "light_polarised_for_that_d": "along c", "d_pm_per_V": {"d33": -31.0, "d31": 6.94, "d22": -5.54}, "refractive_indices_for_light_polarised": {"across c": 1.943, "along c": 2.498}, "miller_ratio_pm_per_V": 0.29}, "ground_state": {"method": "r²SCAN", "program": "dft", "energy_above_hull_meV_per_atom": 286, "magnetic_order": "none"}, "notes_on_the_results": {"notes": ["Miller's ratio is the powder's d over the cube of the mean linear susceptibility. The run bounds its own numerical error at 0.28 pm/V in an entry of d.", "The CN groups are held in one orientation here. In a real crystal such groups often turn or are disordered, which can average their share of the effect away. Where copper's 3d shell is filled, it lies too high in r²SCAN, which tends to make the gap far too narrow, so the electrons' response may be several times too large."]}, "run_times": {"this_property": ["r²SCAN DFPT Raman tensors and χ⁽²⁾ with their ground state (4 atoms, 6×6×6 k-mesh, 10×10×10 k-mesh for the field's response in a reduced basis): 3.5 min on 16 vCPUs (AMD EPYC)."]}}